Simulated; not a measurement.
{"formula": "Sr2PtScO6", "space_group": "Fm-3m", "property": "relaxed structure and formation energy", "method": {"name": "r²SCAN", "program": "our DFT code", "known_error": "On oxides and halides in our tests, it missed measured formation enthalpies by 0.07 eV per atom and volumes by 1% on average. Its competing phases and elements may have used any of our builds. Put on one zero, their energies agreed within 0.13 meV per atom in nine of ten, but about one magnetic run in fifty ended in another state."}, "notes": ["A learned potential took the relaxation's first steps, and DFT finished it. No distortion of lower symmetry was looked for, except any that an order of spins or orbitals brings, so the crystal may be unstable against one.", "The values with spin–orbit coupling rest on a further run, with no atom moved and the spins started along c. All the others leave it out. In our tests on six compounds, our DFT code and VASP differed by 0.01 eV per atom on average in the coupling's effect on the formation energy.", "The hull is built from a list of measured and predicted phases of these elements, in the same method. Most of those were relaxed by a learned potential and then loosely by DFT, which in a few left the potential's cell as it was.", "In our tests the cohesive energies of 22 transition metals missed by 0.4 eV per atom on average, and a compound carries its elements' errors in proportion.", "The states at the Fermi level are averaged over about 0.1 eV.", "Without a U, r²SCAN can turn an insulating oxide or halide with moments into a metal.", "The magnetic orders were compared without spin–orbit coupling, which is strong on Pt, and can change which is lowest.", "r²SCAN can give a metal moments that are too large, or that the real one lacks, and can choose the wrong order."], "caution": "Some of these results are doubtful; see the notes after them.", "values": {"formation_energy_eV_per_atom": -2.51, "energy_above_hull_meV_per_atom": 9, "cohesive_energy_eV_per_atom": 5.54, "band_gap_eV": 0.0, "states_at_fermi_level_per_eV_per_atom": 0.38, "unenhanced_sommerfeld_coefficient_mJ_per_K2_per_mol_of_atoms": 0.9, "density_g_per_cm3": 6.63, "volume_Å3_per_atom": 12.81, "magnetic_order": "ferromagnetic", "kind_of_order_is_decided_in_this_method": false, "net_moment_μB_per_formula_unit": 0.96, "formation_energy_with_spin_orbit_eV_per_atom": -2.531, "band_gap_with_spin_orbit_eV": 0.0, "states_at_fermi_level_with_spin_orbit_per_eV_per_atom": 0.35, "dimensions_of_bonding": 3, "is_polar": false, "nearest_neighbours_Å": {"Pt–O": 1.96, "Sc–O": 2.04, "Sr–O": 2.83}, "neighbours": {"Sr": "12 O at 2.83 Å [SrO₁₂ cuboctahedron]", "Pt": "6 O at 1.96 Å [PtO₆ octahedron]", "Sc": "6 O at 2.04 Å [ScO₆ octahedron]", "O": "1 Pt at 1.96 Å, 1 Sc at 2.04 Å (Pt–O–Sc 180°) and 4 Sr at 2.83 Å"}, "shortest_distances_of_other_pairs_Å": {"Sr–Pt": 3.46, "Sr–Sc": 3.46}, "lowest_mixture_of_other_formulas": [{"formula": "Sr4PtO6", "space_group": "R-3c", "share_of_atoms": 0.35, "formation_energy_eV_per_atom": -2.488, "structure_is_from": "the Materials Project"}, {"formula": "Sr2Pt3O9", "space_group": "I23", "share_of_atoms": 0.318, "formation_energy_eV_per_atom": -1.404, "structure_is_by_analogy": true}, {"formula": "Sc2O3", "space_group": "Ia-3", "share_of_atoms": 0.25, "formation_energy_eV_per_atom": -3.857, "structure_is_from": "the Materials Project"}, {"formula": "SrO2", "space_group": "C2/c", "share_of_atoms": 0.082, "formation_energy_eV_per_atom": -2.097, "structure_is_from": "OQMD"}], "energy_above_that_mixture_meV_per_atom": -56}, "structure": {"cell": {"a": 8.002}, "sites": [["Sr", "8c", 0.25, 0.25, 0.25], ["Pt", "4a", 0, 0, 0], ["Sc", "4b", 0.5, 0.5, 0.5], ["O", "24e", 0.2445, 0, 0]], "relaxed_in": "r²SCAN", "before_relaxation": {"source": "a calculated one from the Alexandria database", "space_group": "Fm-3m", "cell": {"a": 8.091}, "sites": [["Sr", "8c", 0.25, 0.25, 0.25], ["Pt", "4a", 0, 0, 0], ["Sc", "4b", 0.5, 0.5, 0.5], ["O", "24e", 0.2452, 0, 0]]}}, "notes_on_the_results": {"notes": ["Through its 12 O, Sr shares faces with 6 Sr, 4 Pt and 4 Sc, and corners with 12 Sr. Through its 6 O, Pt shares faces with 8 Sr, and corners with 6 Sc. Through its 6 O, Sc shares faces with 8 Sr, and corners with 6 Pt.", "The formation energy is relative to fcc Sr (ferromagnetic in r²SCAN, unlike the real metal; the moments lower that metal by about 8 meV per Sr atom), fcc Pt, hcp Sc (ferromagnetic in r²SCAN, unlike the real metal; the moments lower that metal by about 40 meV per Sc atom) and O₂ molecules.", "The crystal lies 9 meV per atom above another structure of this formula, one built by analogy with a form of Sr₂ScIrO₆, in space group C2/m. That structure has a formation energy of −2.519 eV per atom and 12.8 Å³ per atom, and is listed with 10 atoms in its primitive cell. On its own mesh of k-points, that structure's gap is zero in r²SCAN (a full calculation may find another magnetic order, and a gap that differs by about 1 eV).", "The SrO₂ in the mixture lies 9 meV per atom below a measured form, which is in space group I4/mmm (COD 1010114).", "The relaxed crystal is itself among the listed phases, one from Alexandria.", "The magnetic order is undecided, since the lowest states are too close to rank with confidence.", "Spin–orbit coupling takes its largest spin moment from 0.33 to 0.06 μB."]}, "run_times": {"relaxation_and_ground_state": ["The learned potential PET-MAD, first guess at the structure, which DFT may not use (10 atoms): 13 s on 4 vCPUs (AMD EPYC).", "Our DFT code, r²SCAN single point, 13 runs: from 6 s (10 atoms, 6×6×6 k-mesh, light settings) to 29 s (20 atoms, 108 k-points, spin-polarised, light settings) on 4 vCPUs (AMD EPYC), summing to 2.5 min.", "Our DFT code, r²SCAN relaxation, 3 runs (10 atoms, 7×7×7 k-mesh, spin-polarised): from 6 s (5 steps) to 13 s (6 steps) on 16 vCPUs (AMD EPYC), summing to 31 s.", "Our DFT code, r²SCAN single point with band energies (10 atoms, 9×9×9 k-mesh, bands at 72 k-points, spin-polarised): 8 s on 16 vCPUs (AMD EPYC).", "Our DFT code, r²SCAN single point with band energies (10 atoms, 9×9×9 k-mesh, bands at 5 k-points, spin-polarised): 15 s on 4 vCPUs (AMD EPYC).", "Our DFT code, r²SCAN single point with density of states (10 atoms, 5×5×5 k-mesh, 10×10×10 k-mesh for the density of states, spin-polarised): 14 s on 4 vCPUs (AMD EPYC).", "Our DFT code, r²SCAN+SOC single point with density of states, 2 runs (10 atoms, 5×5×5 k-mesh, 10×10×10 k-mesh for the density of states): 22 s each on 16 vCPUs (AMD EPYC).", "Our DFT code, r²SCAN+SOC single point with density of states (10 atoms, 5×5×5 k-mesh, 10×10×10 k-mesh for the density of states): 68 s on 16 vCPUs (AMD EPYC).", "Together these used 53 vCPU-minutes."]}}